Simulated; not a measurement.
{"formula": "Sc2Te3", "space_group": "P2_1/m", "property": "electronic permittivity and Born charges", "method": {"name": "HSE06 perturbation theory, with the ions held, on the structure from r²SCAN+rVV10", "program": "dft", "known_error": "In our tests of HSE06 on 19 crystals without moments, the electronic permittivity was typically 2% from the measured one, and at worst 35% too low."}, "notes": ["The structure's stability wasn't tested in HSE06.", "The remaining notes are on the crystal's structure and ground state.", "The ground state's two gaps alone don't show whether spin–orbit coupling has inverted the bands.", "With spin–orbit coupling a gap in r²SCAN+rVV10 is usually too narrow, unless the bands are inverted, so it needn't be nearer the real one than the gap without."], "caution": "Some of these results are doubtful; see the notes after them.", "structure": {"cell": {"a": 7.201, "b": 4.113, "c": 10.368, "beta": 102.78}, "sites": [["Sc", "2e", 0.1324, 0.25, 0.1464], ["Sc", "2e", 0.2701, 0.25, 0.5102], ["Te", "2e", 0.5217, 0.25, 0.3256], ["Te", "2e", 0.748, 0.25, 0.0043], ["Te", "2e", 0.9657, 0.25, 0.6608]], "relaxed_in": "r²SCAN+rVV10", "starting_structure": "a calculated one from the Alexandria database"}, "values": {"electronic_permittivity": null, "refractive_index": null, "principal_refractive_indices": null, "birefringence": null, "reflectance_below_the_gap": null, "electronic_polarisability_Å3_per_formula_unit": null, "electronic_permittivity_tensor": null, "born_charges_e": null}, "ground_state": {"method": "r²SCAN+rVV10", "program": "dft", "energy_above_hull_meV_per_atom": 15, "magnetic_order": "none"}, "notes_on_the_results": {"notes": ["The numbers that follow are only as calculated, and are too unsure to count as results. The response to a field didn't converge with the k-points of our usual mesh, and no finer one was run.", "Electronic permittivity ε∞, with the ions held: 9.88 along b, and from 8.20 to 9.23 in the plane of a and c, with a mean of 9.10. Well below the gap and above the vibrations, the mean gives a refractive index of 3.017, and the birefringence is 0.280.", "Born charges in e, as means over directions: Sc1 +3.54 (principal values +1.99, +4.15 and +4.49), Sc2 +3.48 (principal values +2.30, +3.97 and +4.17), Te1 −2.28 (principal values −3.19, −2.38 and −1.27), Te2 −2.10 (principal values −2.68, −2.57 and −1.06), Te3 −2.64 (principal values −3.25, −2.71 and −1.96).", "Where the gap without exact exchange is narrow or closed, as it is here, HSE06's electronic permittivity can be far off.", "Spin–orbit coupling more than halves the gap in r²SCAN+rVV10, so these values, which leave it out, may be far off.", "The remaining notes are on the crystal's structure and ground state.", "The crystal lies 15 meV per atom above another structure of this formula, a measured one (COD 9008008) in space group Fddd.", "In r²SCAN+rVV10, a gap as narrow as this crystal's is often half the real one, or less."]}, "run_times": {"this_property": ["HSE06 single point (10 atoms, 30 k-points): 15 s on 16 vCPUs (AMD EPYC).", "HSE06 DFPT permittivity and Born charges with their ground state (10 atoms, 30 k-points): 12 min on 32 vCPUs (AMD EPYC).", "Together these used 6.6 vCPU-hours."]}}